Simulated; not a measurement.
{"formula": "Mg2C", "space_group": "Fm-3m", "property": "band gap under pressure", "method": {"name": "r²SCAN, from cells of slightly less and more volume with the shape and atoms relaxed, at 0 K", "program": "dft", "known_error": "In our tests of r²SCAN on nine mostly stiff crystals without moments, the gap's dE/d ln V was on average 1.0 eV from the measured one and its dE/dP 7 meV per GPa, though a soft crystal's error per GPa can be many times that."}, "notes": ["The remaining notes are on the crystal's structure and ground state.", "The gap in r²SCAN is typically 20 to 30% too narrow, by our tests."], "caution": "Some of these results are doubtful; see the notes after them.", "values": {"gap_slope_with_pressure_meV_per_GPa": 2.2, "gap_slope_with_log_volume_eV": -0.21, "least_direct_gap_slope_with_log_volume_eV": -6.79, "hydrostatic_bulk_modulus_GPa": 98.4}, "measured": ["Measured: bulk modulus 87 GPa (cubic)."], "structure": {"cell": {"a": 5.422}, "sites": [["Mg", "8c", 0.25, 0.25, 0.25], ["C", "4a", 0, 0, 0]], "relaxed_in": "r²SCAN", "starting_structure": "a calculated one from the Materials Cloud three-dimensional crystals database, as copied in the data set Massive Atomic Diversity"}, "ground_state": {"method": "r²SCAN", "program": "dft", "energy_above_hull_meV_per_atom": 161, "band_gap_eV": 1.11, "magnetic_order": "none"}, "notes_on_the_results": {"notes": ["With 2% less and more volume (steps of 0.02 in ln V), and the shape and atoms relaxed, the pressure changes by +2.05 and −1.89 GPa, which is a bulk modulus of 98.4 GPa.", "The r²SCAN gap changes by +4 meV when squeezed and by −5 meV when stretched, so dE/d ln V is −0.21 eV and dE/dP is 2.2 meV per GPa.", "The least direct gap changes by +137 meV when squeezed and by −135 meV when stretched, so its dE/d ln V is −6.79 eV and its dE/dP is 69.0 meV per GPa.", "A slope of under 1 eV in the volume is within the method's error, so even its sign is unsure."]}, "run_times": {"this_property": ["r²SCAN relaxation in a fixed cell, 3 runs (3 atoms, 1,024 k-points, 1 step): 1 s each on 4 vCPUs (AMD EPYC), summing to 3 s.", "r²SCAN single point with band energies, 3 runs (3 atoms, 6×6×6 k-mesh): from 1 s (bands at 30 k-points) to 1 s (bands at 33 k-points) on 4 vCPUs (AMD EPYC), summing to 3 s.", "Together these used 24 vCPU-seconds."]}}